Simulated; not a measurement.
{"formula": "C16H18N2O3S", "space_group": "P-1", "property": "relaxed structure and formation energy", "method": {"name": "r²SCAN+rVV10", "program": "dft", "known_error": "On molecular and organic crystals with hydrogen in our tests, none with a Hubbard U, it put 14 formation energies 0.1 eV per atom below their measured enthalpies, and made volumes 5% too small, on average. Its competing phases and elements may have used any of our builds. Put on one zero, their energies agreed within 0.13 meV per atom in nine of ten, but about one magnetic run in fifty ended in another state."}, "notes": ["DFT took every step of the relaxation. No distortion of lower symmetry was looked for, except any that an order of spins or orbitals brings, so the crystal may be unstable against one.", "The hull is built from a list of measured and predicted phases of these elements, in the same method. Most of those were relaxed by a learned potential and then loosely by DFT, which in a few left the potential's cell as it was.", "The formation energy leaves out zero-point energy, which matters with so much hydrogen.", "The cohesive energy is relative to free atoms, and not to free molecules.", "An organic compound can lie far above the hull and still keep, since its bonds change only over high barriers.", "The groups are judged by their atoms' distances, and leave out bonds to metals.", "A label such as C1 counts that element's sites, in the structure's order.", "The formation energy is relative to graphite, H₂ molecules, O₂ molecules, N₂ molecules and orthorhombic S₈.", "Our list of phases has no other structure of this formula, so none was compared.", "In a crystal of molecules, the gap in r²SCAN+rVV10 was typically 35 to 45% narrower than by G₀W₀ in our tests."], "caution": "Some of these results are doubtful; see the notes after them.", "structure": {"cell": {"a": 7.263, "b": 9.021, "c": 12.18, "alpha": 81.43, "beta": 72.8, "gamma": 74.11}, "sites": [["C", "2i", 0.0748, 0.0563, 0.1424], ["C", "2i", 0.1023, 0.9125, 0.2025], ["C", "2i", 0.1744, 0.0735, 0.0265], ["C", "2i", 0.2205, 0.5207, 0.8833], ["C", "2i", 0.2139, 0.3361, 0.3634], ["C", "2i", 0.2321, 0.7849, 0.1453], ["C", "2i", 0.2401, 0.4178, 0.6033], ["C", "2i", 0.2414, 0.4068, 0.7992], ["C", "2i", 0.2447, 0.479, 0.3926], ["C", "2i", 0.2531, 0.517, 0.4968], ["C", "2i", 0.2641, 0.6256, 0.2004], ["C", "2i", 0.274, 0.6731, 0.4769], ["C", "2i", 0.2904, 0.966, 0.4816], ["C", "2i", 0.3012, 0.947, 0.9672], ["C", "2i", 0.3289, 0.8028, 0.028], ["C", "2i", 0.4019, 0.9651, 0.8411], ["H", "2i", 0.0269, 0.8451, 0.8135], ["H", "2i", 0.0221, 0.8984, 0.292], ["H", "2i", 0.0762, 0.6036, 0.8961], ["H", "2i", 0.1146, 0.3547, 0.8213], ["H", "2i", 0.1161, 0.3605, 0.3068], ["H", "2i", 0.1492, 0.1864, 0.9802], ["H", "2i", 0.1526, 0.2729, 0.4427], ["H", "2i", 0.1617, 1.0016, 0.4467], ["H", "2i", 0.2331, 0.4619, 0.9667], ["H", "2i", 0.2883, 0.0535, 0.5349], ["H", "2i", 0.3372, 0.5833, 0.8519], ["H", "2i", 0.3206, 0.0663, 0.799], ["H", "2i", 0.3549, 0.2633, 0.3181], ["H", "2i", 0.3765, 0.3136, 0.7913], ["H", "2i", 0.4256, 0.9479, 0.4108], ["H", "2i", 0.4264, 0.7018, 0.9847], ["H", "2i", 0.4112, 0.8637, 0.7989], ["H", "2i", 0.4466, 1.0228, 0.1735], ["O", "2i", 0.2184, 0.2864, 0.6175], ["O", "2i", 0.2528, 0.4917, 0.6877], ["O", "2i", 0.2935, 0.5116, 0.1495], ["N", "2i", 0.2621, 0.6074, 0.3182], ["N", "2i", 0.281, 0.7263, 0.3693], ["S", "2i", 0.2824, 0.7915, 0.5746]], "relaxed_in": "r²SCAN+rVV10", "before_relaxation": {"source": "a measured one from the Crystallography Open Database", "space_group": "P-1", "cell": {"a": 7.677, "b": 9.228, "c": 12.271, "alpha": 81.75, "beta": 73.35, "gamma": 73.58}, "sites": [["C", "2i", 0.0801, 0.0427, 0.142], ["C", "2i", 0.1056, 0.9034, 0.2016], ["C", "2i", 0.1807, 0.0584, 0.0299], ["C", "2i", 0.2216, 0.5168, 0.8783], ["C", "2i", 0.2241, 0.3348, 0.3621], ["C", "2i", 0.2315, 0.7786, 0.1478], ["C", "2i", 0.2384, 0.4176, 0.6015], ["C", "2i", 0.2406, 0.4066, 0.7958], ["C", "2i", 0.2442, 0.4781, 0.393], ["C", "2i", 0.2503, 0.5156, 0.4962], ["C", "2i", 0.2607, 0.6229, 0.2023], ["C", "2i", 0.267, 0.6682, 0.4777], ["C", "2i", 0.2858, 0.9537, 0.4884], ["C", "2i", 0.3061, 0.9357, 0.9741], ["C", "2i", 0.3287, 0.7966, 0.0343], ["C", "2i", 0.414, 0.9528, 0.8506], ["H", "2i", 0.0053, 0.8734, 0.8226], ["H", "2i", 0.0388, 0.8932, 0.2773], ["H", "2i", 0.1012, 0.5886, 0.8878], ["H", "2i", 0.1339, 0.3624, 0.8184], ["H", "2i", 0.1438, 0.3576, 0.3114], ["H", "2i", 0.1636, 0.1536, 0.9912], ["H", "2i", 0.1701, 0.2798, 0.4299], ["H", "2i", 0.1783, 0.9863, 0.4575], ["H", "2i", 0.2321, 0.4639, 0.9503], ["H", "2i", 0.2863, 0.0309, 0.5331], ["H", "2i", 0.3192, 0.569, 0.8499], ["H", "2i", 0.3283, 0.007, 0.8062], ["H", "2i", 0.3456, 0.2745, 0.3252], ["H", "2i", 0.3544, 0.3259, 0.7927], ["H", "2i", 0.3985, 0.9358, 0.4272], ["H", "2i", 0.4114, 0.7123, 0.9979], ["H", "2i", 0.4763, 0.8545, 0.8225], ["H", "2i", 0.4944, 0.9921, 0.155], ["O", "2i", 0.222, 0.2901, 0.6134], ["O", "2i", 0.2484, 0.4893, 0.6859], ["O", "2i", 0.2896, 0.5124, 0.1515], ["N", "2i", 0.2576, 0.6035, 0.3197], ["N", "2i", 0.2726, 0.7214, 0.3719], ["S", "2i", 0.2756, 0.7824, 0.5767]]}}, "values": {"formation_energy_eV_per_atom": -0.183, "energy_above_hull_meV_per_atom": 193, "cohesive_energy_eV_per_atom": 4.85, "band_gap_eV": 2.64, "gap_is_direct": false, "least_direct_gap_eV": 2.67, "density_g_per_cm3": 1.45, "volume_Å3_per_atom": 9.14, "magnetic_order": "none", "covalent_groups_of_non_metals_per_formula_unit": {"C16H18N2O3S": 1}, "dimensions_of_bonding": 0, "is_polar": false, "nearest_neighbours_Å": {"C–H": 1.08, "C–O": 1.22, "C–N": 1.32, "C–C": 1.39, "C–S": 1.74}, "neighbours": {"C1, C2, C3 and C15": "1 H at 1.08 to 1.09 Å and 2 C at 1.39 to 1.40 Å (C–C–C 119 to 121°)", "C4, C5 and C16": "3 H at 1.09 Å and 1 C at 1.48 to 1.50 Å", "C6, C10 and C14": "3 C at 1.39 to 1.50 Å", "C7": "2 O at 1.22 and 1.34 Å and 1 C at 1.46 Å", "C8": "2 H at 1.09 Å (108° apart), 1 O at 1.45 Å and 1 C at 1.50 Å (O–C–C 107°)", "C9": "1 N at 1.37 Å and 2 C at 1.39 and 1.48 Å", "C11": "1 O at 1.22 Å, 1 N at 1.42 Å and 1 C at 1.48 Å", "C12": "1 N at 1.32 Å, 1 C at 1.43 Å (N–C–C 111°) and 1 S at 1.74 Å", "C13": "3 H at 1.09 Å and 1 S at 1.80 Å", "H1, H2, H3, H4, H5, H6, H7, H8, H9, H10, H11, H12, H13, H14, H15, H16, H17 and H18": "1 C at 1.08 to 1.09 Å", "O1 and O3": "1 C at 1.22 Å", "O2": "2 C at 1.34 and 1.45 Å (117° apart)", "N1": "2 C at 1.37 and 1.42 Å and 1 N at 1.37 Å", "N2": "1 C at 1.32 Å and 1 N at 1.37 Å (C–N–N 105°)", "S": "2 C at 1.74 and 1.80 Å (99° apart)"}, "lowest_mixture_of_other_formulas": [{"formula": "C", "share_of_atoms": 0.375}, {"formula": "(NH4)2S", "space_group": "Fm-3m", "share_of_atoms": 0.275, "formation_energy_eV_per_atom": -0.377, "structure_is_from": "OQMD"}, {"formula": "H2O", "space_group": "R-3", "share_of_atoms": 0.225, "formation_energy_eV_per_atom": -1.067, "structure_is_from": "the Materials Project"}, {"formula": "CH4", "space_group": "I-43m", "share_of_atoms": 0.125, "formation_energy_eV_per_atom": -0.258, "structure_is_from": "the Materials Project"}], "energy_above_that_mixture_meV_per_atom": 193}, "measured": ["Measured at an unlisted temperature: a = 7.677 Å, b = 9.228 Å, c = 12.271 Å, α = 81.75°, β = 73.35° and γ = 73.58° (Acta Crystallographica E, 2004; COD 2203734). The relaxed volume is 8.3% smaller. In the measured cell, the relaxed fractional coordinates put every atom but H within 0.18 Å of its measured place, and every H within 0.63 Å. A measured place of H is often rough, above all where it was found with X-rays, which hardly see H and put it too near the atom that it is bonded to."], "notes_on_the_results": {"notes": ["Its volume ends 8% smaller than in the measured structure from which it began. The calculation leaves out thermal and zero-point expansion.", "The strongest bonds, judged by their lengths, form separate C₁₆H₁₈O₃N₂S groups, and the shortest contact between those is H–H at 2.05 Å. Between atoms other than H it is O–N at 3.24 Å.", "Started from a learned potential's guess instead, DFT ends with 18 of the 80 atoms over 0.15 Å from the places that are given, by up to 1.23 Å for H, in a cell that is strained by up to 2%. That is 17 meV lower for all 80 atoms together, though on another k-mesh.", "No moments survive from a start with parallel spins.", "The band gap is indirect, from the zone-boundary point k = (0, 0, 0.5) to a point near k = (0.33, −0.07, 0.27). The least direct gap lies at a point near k = (0.19, 0.04, 0.32). Here k is in the reciprocal axes of the conventional cell."]}, "run_times": {"relaxation_and_ground_state": ["The learned potential PET-MAD, first guess at the structure, which DFT may not use (80 atoms): 35 s on 4 vCPUs (Intel Xeon).", "r²SCAN+rVV10 single point, 2 runs (80 atoms, 12 k-points, spin-polarised): 11 to 32 s each on 16 vCPUs.", "r²SCAN+rVV10 relaxation, 6 runs (80 atoms): from 22 s (18 k-points, 2 steps) to 1.8 min (18 k-points, 11 steps) on 16 vCPUs, summing to 5.6 min.", "r²SCAN+rVV10 single point with band energies, 2 runs (80 atoms, 18 k-points): 23 s (bands at 53 k-points) and 64 s (bands at 96 k-points) on 16 vCPUs.", "Together these used 2.1 vCPU-hours."]}}